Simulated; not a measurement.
{"formula": "C16H10N2O3", "space_group": "P-1", "property": "refractive index and optical absorption", "method": {"name": "r²SCAN+rVV10 by independent particles, moved to HSE06's gap, without excitons, local fields, phonons or spin–orbit coupling", "program": "dft", "known_error": "In our tests on three crystals of molecules or rare-gas atoms the refractive index was 6 to 9% too high, partly because their relaxed cells are denser than the measured ones."}, "notes": ["Local fields, which are strong in a molecule or a molecular ion, would lower the index most along its bonds, and can halve the birefringence, though they hardly changed a carbonate's.", "The onsets rest on HSE06's gap, which is too narrow in such crystals, and leave out excitons, which lower a real edge and so take back much of that error, or reverse it. In our two tests, that gap lay 0.3 and 0.4 eV above the measured edge of absorption.", "Coordinates of k are in the reciprocal axes of the conventional cell.", "The remaining notes are on the crystal's structure and ground state.", "In a crystal of molecules, the gap in r²SCAN+rVV10 was typically 35 to 45% narrower than by G₀W₀ in our tests."], "values": {"refractive_index_at_long_wavelengths": 1.85, "electronic_permittivity": 3.42, "refractive_index_at_589_nm": 1.92, "refractive_index_at_589_nm_by_polarisation": {"at 37° from b": 1.75, "at 8° from a": 1.86, "at 45° from c": 2.11}, "birefringence_at_long_wavelengths": 0.31, "birefringence_at_589_nm": 0.361, "abbe_number": 17, "onset_of_direct_absorption_at_1_per_μm_eV": 4.01, "onset_above_band_gap_eV": 0.0, "onset_of_direct_absorption_at_10_per_μm_eV": 4.13, "direct_absorption_at_589_nm_per_μm": 0, "efficiency_of_an_ideal_solar_cell_0.5_μm_thick_by_direct_absorption_percent": 0.0}, "structure": {"cell": {"a": 7.118, "b": 7.901, "c": 10.727, "alpha": 82.21, "beta": 85.64, "gamma": 89.6}, "sites": [["C", "2i", 0.0059, 0.1666, 0.0708], ["C", "2i", 0.0303, 0.6349, 0.1258], ["C", "2i", 0.0526, 0.4765, 0.7751], ["C", "2i", 0.0832, 0.2778, 0.963], ["C", "2i", 0.1873, 0.112, 0.6108], ["C", "2i", 0.1991, 0.9502, 0.5737], ["C", "2i", 0.2442, 0.2564, 0.5266], ["C", "2i", 0.248, 0.5031, 0.7635], ["C", "2i", 0.2717, 0.9383, 0.4513], ["C", "2i", 0.2798, 0.3013, 0.9488], ["C", "2i", 0.2937, 0.7897, 0.3832], ["C", "2i", 0.316, 0.2433, 0.4039], ["C", "2i", 0.3292, 0.0816, 0.3686], ["C", "2i", 0.3616, 0.4155, 0.849], ["C", "2i", 0.3952, 0.0265, 0.2446], ["C", "2i", 0.3968, 0.2064, 0.0397], ["H", "2i", 0.0336, 0.4578, 0.2953], ["H", "2i", 0.1454, 0.8531, 0.9148], ["H", "2i", 0.1274, 0.1267, 0.7047], ["H", "2i", 0.1811, 0.6577, 0.1149], ["H", "2i", 0.1478, 0.8386, 0.6369], ["H", "2i", 0.23, 0.3818, 0.5554], ["H", "2i", 0.3107, 0.5901, 0.6846], ["H", "2i", 0.3562, 0.3576, 0.34], ["H", "2i", 0.4553, 0.9501, 0.7818], ["H", "2i", 0.5131, 0.4315, 0.84], ["O", "2i", 0.2616, 0.6405, 0.4178], ["O", "2i", 0.3628, 0.8455, 0.2619], ["O", "2i", 0.4301, 0.7891, 0.9674], ["N", "2i", 0.1055, 0.0891, 0.157], ["N", "2i", 0.2955, 0.1096, 0.1407]], "relaxed_in": "r²SCAN+rVV10", "starting_structure": "a measured one from the Crystallography Open Database"}, "ground_state": {"method": "r²SCAN+rVV10", "program": "dft", "energy_above_hull_meV_per_atom": 252, "magnetic_order": "none"}, "notes_on_the_results": {"notes": ["Every transition is moved up by 0.76 eV, which makes the least direct gap 4.01 eV, as in HSE06. That is also its band gap.", "The transition across r²SCAN+rVV10's least direct gap, at the zone-boundary point k = (0, 0.5, 0), is weak: its Kane energy 2|p|²/m is 0.79 eV, as a mean over polarisations. The first transition at that point whose mean Kane energy is 1 eV or more lies 0.40 eV higher.", "Some polarisation reaches 1 per μm at 4.01 eV, and at 4.27 eV all of them do, a spread of 0.27 eV. The first polarisation lies at 49° from c and the last at 33° from b, 88° apart.", "Up to 11 eV, the mean ε₂, smoothed by 0.1 eV, has peaks of 3.8 at 4.4 eV, 4.9 at 5.4 eV and 1.6 at 7.6 eV.", "The remaining notes are on the crystal's structure and ground state.", "Its volume ends 7% smaller than in the measured structure from which it began. The calculation leaves out thermal and zero-point expansion."]}, "run_times": {"this_property": ["HSE06 single point with band energies (62 atoms, 12 k-points, bands at 6 k-points): 23 s on 16 vCPUs (AMD EPYC).", "r²SCAN+rVV10 single point with independent-particle optics (62 atoms, 32 k-points, 8-point k-mesh for the optics, 249 bands, k·p interpolation between the k-points): 49 s on 16 vCPUs (Intel Xeon).", "r²SCAN+rVV10 single point with independent-particle optics (62 atoms, 32 k-points, 1 k-point for the optics, 86 empty bands): 40 s on 16 vCPUs (Intel Xeon).", "Together these used 30 vCPU-minutes."]}}